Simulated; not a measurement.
{"formula": "TiC", "space_group": "Fm-3m", "property": "a first look at the mean thermal expansion and, from orthorhombic up, each axis's", "method": {"name": "quasi-harmonic phonons in a learned potential, starting from the crystal as relaxed in r²SCAN", "program": "the learned potential PET-OMat", "settings": {"potential": "PET-OMat"}, "run_in": "PET-OMat", "by_quantity": ["bulk modulus: PET-OMat, Reuss's bound at 300 K, on a structure that the potential relaxed and DFT didn't", "Grüneisen parameter, linear thermal expansion: PET-OMat, quasi-harmonic to first order, on a structure that the potential relaxed and DFT didn't, at 300 K", "heat capacity: PET-OMat, quasi-harmonic to first order, at constant pressure, on a structure that the potential relaxed and DFT didn't, at 300 K", "mean linear thermal expansion: PET-OMat, quasi-harmonic to first order, on a structure that the potential relaxed and DFT didn't"], "in_general": "The potential, not DFT, relaxes the crystal, whose phonons are calculated with it pulled and pushed. Grüneisen's relation gives the expansion, at the volume of 0 K. A potential's phonons can change erratically with strain. Which axis expands most is often wrong. The potential gives the forces and stresses. Our own scripts relax the crystal and take its compliance and force constants by finite differences, phonopy interpolates those, and the scripts sum over the modes.", "caveats": ["This first-order formula was chosen here over the full quasi-harmonic one because it matched measured expansions better, and this crystal may have been among those compared."]}, "notes": ["Thermal expansion, quasi-harmonic to first order, in the learned potential PET-OMat, which learned PBE. The potential itself relaxed the crystal, to 10.20 Å³ per atom, and every value here is for that structure, which DFT didn't relax. The phonons are on a dense mesh, with the crystal pulled and pushed a little. It leaves out electrons, spins, defects, melting and other changes of phase, and any anharmonicity beyond the modes' shift with strain."], "values": {"mean_linear_thermal_expansion_at_300_K_by_a_learned_potential_in_10⁻⁶/K": 6.8, "mean_linear_thermal_expansion_from_300_to_1000_K_by_a_learned_potential_in_10⁻⁶/K": 8.5, "mean_Grüneisen_parameter_at_300_K_by_a_learned_potential": 1.7, "thermal_pressure_coefficient_at_300_K_by_a_learned_potential_in_MPa/K": 4.86, "Reuss_bulk_modulus_at_300_K_by_a_learned_potential_in_GPa": "233.7 (and 246.6 at 0 K without vibrations)", "heat_capacity_at_constant_pressure_at_300_K_by_a_learned_potential_in_J/(K·mol_of_atoms)": 17.9, "thermal_expansion_along_a_at_300_K_by_a_learned_potential_in_10⁻⁶/K": 6.8, "thermal_expansion_along_b_at_300_K_by_a_learned_potential_in_10⁻⁶/K": 6.8, "thermal_expansion_along_c_at_300_K_by_a_learned_potential_in_10⁻⁶/K": 6.8}, "structure": {"cell": {"a": 4.328}, "sites": [["Ti", "4a", 0, 0, 0], ["C", "4b", 0.5, 0.5, 0.5]], "relaxed_in": "r²SCAN", "starting_structure": "a measured one from the Crystallography Open Database"}, "notes_on_the_results": {"notes": ["At 300 K the mean linear coefficient is 6.8 × 10⁻⁶/K. The mean coefficient is 1.8 at 100 K, 5.0 at 200 K, 7.8 at 400 K, 8.3 at 500 K, 8.8 at 700 K, 9.1 at 1000 K and 9.2 at 1300 K, and averages 8.5 from 300 to 1000 K. The modes and the stiffness are kept as at 0 K, so a real crystal's coefficient usually rises further when hot.", "At 300 K the coefficient is the mean Grüneisen parameter, 1.70, times the heat capacity, 2.86 J/(K cm³), over three times the bulk modulus, 237.2 GPa by Reuss's bound, all at the volume that zero-point motion gives at 0 K. The first two multiply to the thermal pressure coefficient, by which the pressure rises at fixed volume: 4.86 MPa/K.", "The lower half of the modes, at 276 cm⁻¹ on average and with 97% of their kinetic energy on Ti, have a Grüneisen parameter of 1.81, and add 4.4 × 10⁻⁶/K to the mean coefficient. For the upper half (567 cm⁻¹, 97% on C) those are 1.52 and 2.4.", "Zero-point motion changes the static crystal's volume by +0.81%, and warming to 300 K by a further +0.30%. That takes the bulk modulus from the static crystal's 246.6 GPa to 233.7. The heat capacity at 300 K is 17.7 J/(K·mol of atoms) at constant volume, and 17.9 at constant pressure."]}, "run_times": {"this_calculation": ["The learned potential PET-OMat, relaxation (2 atoms): 11 s on 4 vCPUs (AMD EPYC).", "The learned potential PET-OMat, relaxation, and quasi-harmonic phonons in supercells (2-atom unit cell): 33 s on 4 vCPUs (AMD EPYC).", "Together these used 2.9 vCPU-minutes."]}}